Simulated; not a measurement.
{"material": "amorphous Hf₀.₇Sm₀.₃O₁.₈₅ on 4H-SiC", "family": "amorphous insulators on GaN and silicon carbide", "design": {"channel": "4H-SiC", "host": "Hf", "guest": "Sm", "share": 0.3, "nitrogen": 0}, "what": "one cell of amorphous Hf₀.₇Sm₀.₃O₁.₈₅", "formula": "Hf24Sm10O63", "method": "Quenched from the melt with the learned potential PET-MAD, which also gave the vibrations, and relaxed with its cell in r²SCAN (our DFT code). The gap with vibrations is from one snapshot, so its difference from the gap at rest is noisy. A gap is at Γ. It passes over one filled level for every 20 anions, and up to as many empty ones that are spread over fewer than ten atoms. The optical permittivity is from r²SCAN in VASP.", "check_against_measurements": {"summary": "Barriers for holes were compared with 18 photoemission values from three groups, mostly of simple oxides on GaN. A change of insulator within one group's values was 0.63 eV off, against 1.03 eV for predicting no change, but among the metal oxides alone it was hardly better than predicting no change. Barriers for electrons failed the same check (1.6 eV off, no better than no change), and oxynitrides, the interface's own dipole and the other properties are unchecked.", "properties": {"barrier for holes": {"bar": "missed, with an error in a change of 0.63 eV, where 0.5 was allowed and predicting no change gives 1.03", "least_change_taken_as_resolved": "0.65 eV"}}, "failed": {"barrier for electrons": "an error in a change of 1.63 eV, against a bar of 0.50 and 1.60 for predicting no change"}}, "known_limit": "Against 12 measured cases on GaN and SiC, ten of this method's conduction edges were within about 0.8 eV, as often high as low. MgO's was about 3 eV too low, and that of an oxide of Al and Ti 1.5 eV too high. So a change in the barrier for electrons between insulators was no better than predicting none. Where our DFT code holds a lanthanide's 4f shell in the core, it uses pslibrary's PAW files with an added f projector. That projector was set by agreement with VASP, so a repeat in VASP isn't wholly independent.", "caveats": ["The learned potential treated Sm as Y. DFT has Sm with its 4f shell in the core, so the edges leave out any 4f levels.", "By our own rule, a cell is partly crystallised if its cations' strongest Bragg peak is over half a perfect crystal's. Glassy ones have 0.15 to 0.4 of it, and some lie between.", "The hybrid's gaps of these glasses can miss those of real films by about 2 eV either way. Silica's is 9.9 eV against a measured 8.9 (Afanas'ev and Stesmans, 2000), and MgO's barriers on GaN are 2.3 eV for holes and 0.1 for electrons, against a measured 1.2 and 2.8 (Supardan and colleagues, 2019)."], "quench_ps": 13.8, "partly_crystallised": false, "density_g_cm3": 8.501, "optical_permittivity_zz": 4.069, "gap_ev": {"r2scan": 4.64, "hse06": 5.682, "dielectric_dependent_pbe0": 6.391, "dielectric_dependent_pbe0_with_vibrations": 6.073}, "cations": {"Hf": {"anions_around": 6.333, "median_bond_angstrom": 2.1}, "Sm": {"anions_around": 7.0, "median_bond_angstrom": 2.405}}, "largest_force_left_ev_angstrom": 0.033, "structure_from_learned_potential": {"lattice_angstrom": [[10.92, 0.0, 0.0], [0.0, 10.92, 0.0], [0.0, 0.0, 10.92]], "sites_fractional": [["Hf", 0.1491, 0.3051, 0.0318], ["O", 0.2499, 0.6621, 0.715], ["O", 0.8053, 0.3794, 0.0935], ["O", 0.7143, 0.8134, 0.5798], ["Hf", 0.9074, 0.0708, 0.9279], ["Hf", 0.8216, 0.5473, 0.012], ["Sm", 0.1056, 0.5686, 0.8372], ["Hf", 0.0705, 0.5421, 0.2524], ["O", 0.0751, 0.7371, 0.2188], ["O", 0.2991, 0.884, 0.8444], ["O", 0.2388, 0.1145, 0.9557], ["Hf", 0.8905, 0.7469, 0.3194], ["O", 0.0919, 0.4614, 0.0934], ["O", 0.2459, 0.5912, 0.2925], ["O", 0.7369, 0.651, 0.8587], ["Sm", 0.4682, 0.469, 0.0336], ["Hf", 0.2612, 0.7706, 0.2616], ["O", 0.8544, 0.828, 0.1422], ["Hf", 0.4052, 0.5652, 0.7439], ["O", 0.662, 0.0843, 0.3114], ["O", 0.7947, 0.5554, 0.5924], ["O", 0.0384, 0.9231, 0.8995], ["O", 0.7534, 0.8853, 0.3246], ["O", 0.3909, 0.2716, 0.4264], ["Sm", 0.6163, 0.7625, 0.2028], ["Hf", 0.9435, 0.4804, 0.5163], ["O", 0.0063, 0.2225, 0.9502], ["O", 0.241, 0.7761, 0.4486], ["Sm", 0.0282, 0.2883, 0.7515], ["Hf", 0.3939, 0.8375, 0.6873], ["Hf", 0.3379, 0.1445, 0.555], ["O", 0.7663, 0.0974, 0.0675], ["O", 0.5763, 0.5304, 0.6646], ["O", 0.2905, 0.9691, 0.6138], ["Hf", 0.3829, 0.782, 0.9831], ["Hf", 0.2369, 0.0495, 0.1368], ["O", 0.5441, 0.7981, 0.3951], ["Hf", 0.5195, 0.3807, 0.5393], ["O", 0.4312, 0.416, 0.8426], ["O", 0.4784, 0.0551, 0.4649], ["Hf", 0.0231, 0.8238, 0.0552], ["O", 0.6235, 0.3022, 0.401], ["O", 0.1105, 0.4305, 0.3996], ["O", 0.1536, 0.2043, 0.1919], ["O", 0.0787, 0.8897, 0.6511], ["Sm", 0.7879, 0.223, 0.471], ["Hf", 0.5076, 0.1875, 0.2966], ["O", 0.5677, 0.312, 0.1584], ["O", 0.4571, 0.2243, 0.6736], ["O", 0.1669, 0.1151, 0.4806], ["O", 0.0721, 0.5028, 0.6474], ["O", 0.3347, 0.3214, 0.0346], ["Sm", 0.6318, 0.1302, 0.7407], ["O", 0.544, 0.9346, 0.727], ["Hf", 0.8343, 0.0194, 0.2177], ["Hf", 0.1403, 0.9263, 0.4757], ["O", 0.55, 0.517, 0.4177], ["O", 0.3305, 0.611, 0.9568], ["O", 0.6485, 0.5844, 0.1114], ["O", 0.8679, 0.3899, 0.3687], ["O", 0.5305, 0.1876, 0.9116], ["O", 0.9989, 0.6302, 0.4199], ["O", 0.91, 0.1291, 0.3372], ["O", 0.4178, 0.7447, 0.1664], ["O", 0.7802, 0.2014, 0.8559], ["Hf", 0.3613, 0.246, 0.858], ["O", 0.1988, 0.9505, 0.2943], ["Hf", 0.16, 0.0014, 0.7786], ["Hf", 0.6311, 0.948, 0.4551], ["O", 0.2258, 0.8573, 0.0765], ["Hf", 0.734, 0.4688, 0.7514], ["O", 0.966, 0.8824, 0.4349], ["Hf", 0.6524, 0.8134, 0.847], ["O", 0.4024, 0.0808, 0.19], ["O", 0.3554, 0.4571, 0.5976], ["O", 0.6838, 0.3185, 0.642], ["Sm", 0.708, 0.4572, 0.2717], ["O", 0.9851, 0.0881, 0.7481], ["O", 0.9019, 0.4608, 0.8407], ["Sm", 0.8806, 0.9216, 0.6422], ["O", 0.1764, 0.3791, 0.8573], ["O", 0.5711, 0.84, 0.0067], ["O", 0.7415, 0.056, 0.574], ["O", 0.6571, 0.4285, 0.919], ["O", 0.9551, 0.294, 0.5648], ["O", 0.8917, 0.5869, 0.1902], ["Hf", 0.6213, 0.66, 0.5128], ["O", 0.736, 0.6517, 0.3558], ["O", 0.9806, 0.6692, 0.9654], ["Hf", 0.6874, 0.2617, 0.0098], ["O", 0.7847, 0.942, 0.8286], ["O", 0.4473, 0.6979, 0.5868], ["Sm", 0.224, 0.5796, 0.5119], ["O", 0.484, 0.724, 0.8217], ["O", 0.991, 0.0115, 0.1051], ["Sm", 0.068, 0.241, 0.3698], ["O", 0.2297, 0.1739, 0.7238]]}, "structure_after_r2scan": {"lattice_angstrom": [[10.872, -0.207, 0.027], [-0.207, 11.311, -0.156], [0.027, -0.156, 10.8]], "sites_fractional": [["Hf", 0.1466, 0.308, 0.0377], ["O", 0.2546, 0.6669, 0.7184], ["O", 0.8102, 0.3787, 0.0946], ["O", 0.7167, 0.7747, 0.6426], ["Hf", 0.9045, 0.0645, 0.935], ["Hf", 0.8238, 0.5408, 0.0173], ["Sm", 0.109, 0.5633, 0.844], ["Hf", 0.0703, 0.5529, 0.2499], ["O", 0.072, 0.7435, 0.2189], ["O", 0.3113, 0.8915, 0.8326], ["O", 0.2377, 0.1095, 0.9492], ["Hf", 0.8911, 0.7506, 0.3237], ["O", 0.0909, 0.4633, 0.0913], ["O", 0.2473, 0.6095, 0.2827], ["O", 0.739, 0.6366, 0.87], ["Sm", 0.4771, 0.4682, 0.035], ["Hf", 0.2608, 0.7837, 0.2574], ["O", 0.8484, 0.8239, 0.1486], ["Hf", 0.4087, 0.5718, 0.748], ["O", 0.6556, 0.0848, 0.3126], ["O", 0.8003, 0.5378, 0.5916], ["O", 0.0363, 0.9215, 0.8999], ["O", 0.7521, 0.8907, 0.3411], ["O", 0.3826, 0.2731, 0.426], ["Sm", 0.6218, 0.7647, 0.1999], ["Hf", 0.9522, 0.4805, 0.5145], ["O", 0.0049, 0.2144, 0.9642], ["O", 0.2556, 0.7923, 0.4534], ["Sm", 0.0167, 0.2796, 0.7583], ["Hf", 0.3789, 0.8319, 0.6603], ["Hf", 0.3312, 0.1475, 0.553], ["O", 0.7657, 0.1009, 0.0747], ["O", 0.5796, 0.5334, 0.673], ["O", 0.2878, 0.9789, 0.6123], ["Hf", 0.3923, 0.7925, 0.9714], ["Hf", 0.2322, 0.0496, 0.1296], ["O", 0.5464, 0.7973, 0.41], ["Hf", 0.5157, 0.3797, 0.5485], ["O", 0.4298, 0.4192, 0.8383], ["O", 0.4593, 0.0622, 0.4418], ["Hf", 0.0199, 0.8252, 0.0544], ["O", 0.6169, 0.3011, 0.4074], ["O", 0.1149, 0.4431, 0.389], ["O", 0.1572, 0.2009, 0.1868], ["O", 0.0842, 0.8877, 0.6526], ["Sm", 0.7853, 0.2212, 0.4715], ["Hf", 0.5029, 0.1876, 0.2961], ["O", 0.5723, 0.3082, 0.161], ["O", 0.4549, 0.2262, 0.6711], ["O", 0.1588, 0.1142, 0.4831], ["O", 0.079, 0.5073, 0.6453], ["O", 0.3328, 0.3214, 0.0357], ["Sm", 0.6248, 0.1222, 0.7414], ["O", 0.53, 0.9396, 0.6445], ["Hf", 0.8274, 0.0166, 0.2239], ["Hf", 0.1442, 0.9321, 0.4763], ["O", 0.5521, 0.5121, 0.428], ["O", 0.3537, 0.6194, 0.9463], ["O", 0.652, 0.5814, 0.1162], ["O", 0.8753, 0.3841, 0.3654], ["O", 0.5263, 0.1952, 0.912], ["O", 0.9959, 0.6315, 0.4188], ["O", 0.9123, 0.1249, 0.3379], ["O", 0.417, 0.7679, 0.1622], ["O", 0.7851, 0.1932, 0.8574], ["Hf", 0.3584, 0.2529, 0.8552], ["O", 0.1983, 0.9537, 0.2916], ["Hf", 0.1664, 0.0037, 0.7829], ["Hf", 0.6072, 0.9594, 0.4595], ["O", 0.2233, 0.8582, 0.0687], ["Hf", 0.735, 0.4662, 0.7525], ["O", 0.9695, 0.8789, 0.4384], ["Hf", 0.6694, 0.7882, 0.831], ["O", 0.3986, 0.0865, 0.1783], ["O", 0.3545, 0.455, 0.6054], ["O", 0.6794, 0.3164, 0.6512], ["Sm", 0.71, 0.4575, 0.2806], ["O", 0.9852, 0.0792, 0.7537], ["O", 0.903, 0.4571, 0.8436], ["Sm", 0.8821, 0.9175, 0.6442], ["O", 0.1757, 0.3717, 0.8615], ["O", 0.5778, 0.8308, 0.9957], ["O", 0.7411, 0.0466, 0.5689], ["O", 0.6613, 0.4196, 0.9235], ["O", 0.9601, 0.2992, 0.562], ["O", 0.8899, 0.5875, 0.1945], ["Hf", 0.6177, 0.6601, 0.5184], ["O", 0.7351, 0.6591, 0.3656], ["O", 0.9791, 0.6691, 0.97], ["Hf", 0.6915, 0.2589, 0.0131], ["O", 0.7753, 0.9395, 0.8368], ["O", 0.4371, 0.6788, 0.5774], ["Sm", 0.2386, 0.5855, 0.5076], ["O", 0.4877, 0.7455, 0.7971], ["O", 0.9843, 0.0048, 0.1087], ["Sm", 0.0739, 0.248, 0.3701], ["O", 0.227, 0.1748, 0.7238]]}, "run_times": ["r²SCAN and HSE06 on the channel's crystal in our DFT code (8 atoms): 8 s on 16 vCPUs (Intel Xeon).", "melt, quench and vibrations of the glass with PET-MAD, 6 runs (97 atoms): 1,700 to 1,896 s each on 4 vCPUs (AMD EPYC).", "r²SCAN relaxation of the glass in our DFT code, 6 runs (97 atoms): 146 to 876 s each on 16 vCPUs (AMD EPYC, Intel Xeon).", "levels of the glass in our DFT code, once with HSE06 and twice with dielectric-dependent PBE0, 6 runs (97 atoms): 410 to 712 s each on 16 vCPUs (AMD EPYC, Intel Xeon).", "melt and quench of the insulator on the channel with PET-MAD, 10 runs (274 atoms): 766 to 1,724 s each on 16 vCPUs (AMD EPYC, Intel Xeon).", "r²SCAN relaxation of the stack in our DFT code, 10 runs (370 atoms): 280 to 985 s each on 16 vCPUs (Intel Xeon)."]}